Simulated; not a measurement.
{"formula": "Ca8AsP3I4", "space_group": "R-3m", "property": "electric field gradients and quadrupole couplings", "method": {"name": "r²SCAN+rVV10", "program": "dft", "known_error": "In our tests on 74 crystals, 83 quadrupole couplings of various elements lay typically 10% from the measured ones, and within 25% four times in five, though small ones can be far off."}, "notes": ["The gradients are for atoms at rest. Vzz is the tensor's principal value of largest size. A coupling is the size of eQVzz/h, for the isotope's tabulated quadrupole moment Q (Stone, IAEA, INDC(NDS)-0833, 2021). A site's number counts its element's sites in the structure's order.", "Spin–orbit coupling is left out, which can move the gradients at and beside I. In our tests it moved some heavy elements' by next to nothing, and Bi's in Bi₂Se₃ by over half.", "The remaining notes are on the crystal's structure and ground state.", "The gap in r²SCAN+rVV10 is typically 20 to 30% too narrow, by our tests."], "values": {"sites": {"Ca1": {"Vzz_1e21_V_per_m2": 1.71, "asymmetry": 0.0, "isotope": "43Ca", "quadrupole_coupling_size_MHz": 1.68, "highest_NQR_line_MHz": 0.361}, "Ca2": {"Vzz_1e21_V_per_m2": 1.7, "asymmetry": 0.1, "isotope": "43Ca", "quadrupole_coupling_size_MHz": 1.68, "highest_NQR_line_MHz": 0.359}, "As": {"Vzz_1e21_V_per_m2": 3.09, "asymmetry": 0.0, "isotope": "75As", "quadrupole_coupling_size_MHz": 23.2, "highest_NQR_line_MHz": 11.6}, "P": {"Vzz_1e21_V_per_m2": 1.31, "asymmetry": 0.28}, "I1": {"Vzz_1e21_V_per_m2": 4.65, "asymmetry": 0.0, "Vzz_axis": "along c", "isotope": "127I", "quadrupole_coupling_size_MHz": 77.4, "highest_NQR_line_MHz": 23.2}, "I2": {"Vzz_1e21_V_per_m2": 3.65, "asymmetry": 0.37, "Vzz_axis": "at 42° to its shortest bond (to Ca)", "isotope": "127I", "quadrupole_coupling_size_MHz": 60.7, "highest_NQR_line_MHz": 17.7}}}, "structure": {"cell": {"a": 8.6, "c": 22.118}, "sites": [["Ca", "6c", 0, 0, 0.2697], ["Ca", "18h", 0.1648, 0.8352, 0.6026], ["As", "3a", 0, 0, 0], ["P", "9e", 0.5, 0, 0], ["I", "3b", 0, 0, 0.5], ["I", "9d", 0.5, 0, 0.5]], "relaxed_in": "r²SCAN+rVV10", "starting_structure": "a calculated one from the Alexandria database"}, "ground_state": {"method": "r²SCAN+rVV10", "program": "dft", "energy_above_hull_meV_per_atom": 1, "magnetic_order": "none"}, "notes_on_the_results": {"notes": ["By Löwdin's projections, I1's p orbital along the axis of Vzz holds 1.77 electrons, and the two across it 1.82 each on average; I2's p orbital along the axis of Vzz holds 1.78 electrons, and the two across it 1.82 each on average. These counts move charge from anions to cations, so they compare only between sites with like neighbours, and to about 0.03 electron. In our tests an imbalance of under 0.2 electron followed the gradient poorly."]}, "run_times": {"this_property": ["r²SCAN+rVV10 single point with electric field gradients (16 atoms, 108 k-points): 6 s on 16 vCPUs (AMD EPYC).", "r²SCAN+rVV10 single point (16 atoms, 108 k-points): 9 s on 16 vCPUs (AMD EPYC).", "Together these used 4.0 vCPU-minutes."]}}